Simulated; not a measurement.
{"formula": "YAg8Ga4", "space_group": "I4/mmm", "property": "electric field gradients and quadrupole couplings", "method": {"name": "r²SCAN", "program": "dft", "known_error": "In our tests on 74 crystals, 83 quadrupole couplings of various elements lay typically 10% from the measured ones, and within 25% four times in five, though small ones can be far off."}, "notes": ["The gradients are for atoms at rest. Vzz is the tensor's principal value of largest size. A coupling is the size of eQVzz/h, for the isotope's tabulated quadrupole moment Q (Stone, IAEA, INDC(NDS)-0833, 2021). A site's number counts its element's sites in the structure's order."], "caution": "Some of these results are doubtful; see the notes after them.", "structure": {"cell": {"a": 9.298, "c": 5.293}, "sites": [["Y", "2a", 0, 0, 0], ["Ag", "8i", 0.3474, 0, 0], ["Ag", "8j", 0.2845, 0.5, 0], ["Ga", "8f", 0.25, 0.25, 0.25]], "relaxed_in": "r²SCAN", "starting_structure": "a calculated one from the Alexandria database"}, "values": {"sites": {"Y": {"Vzz_1e21_V_per_m2": -0.66, "asymmetry": 0.0}, "Ag1": {"Vzz_1e21_V_per_m2": 1.69, "asymmetry": 0.59}, "Ag2": {"Vzz_1e21_V_per_m2": -2.07, "asymmetry": 0.43}, "Ga": {"Vzz_1e21_V_per_m2": -2.41, "asymmetry": 0.27, "Vzz_axis": "at 79° to its shortest bond (to Ga)", "isotope": "69Ga", "quadrupole_coupling_size_MHz": 9.95, "highest_NQR_line_MHz": 5.03}}}, "ground_state": {"method": "r²SCAN", "program": "dft", "energy_above_hull_meV_per_atom": 49, "magnetic_order": "none"}, "notes_on_the_results": {"notes": ["By Löwdin's projections, Ga's p orbital along the axis of Vzz holds 1.00 electrons, and the two across it 0.89 each on average. These counts move charge from anions to cations, so they compare only between sites with like neighbours, and to about 0.03 electron. In our tests an imbalance of under 0.2 electron followed the gradient poorly.", "At Y, Ag1 and Ag2, a coarser mesh of k-points may change the gradient by up to a quarter, or by 0.04 × 10²¹ V/m² where it is small."]}, "run_times": {"this_property": ["r²SCAN single point with electric field gradients (13 atoms, 864 k-points): 14 s on 16 vCPUs (Intel Xeon).", "r²SCAN single point with electric field gradients (13 atoms, 384 k-points): 31 s on 4 vCPUs (Intel Xeon).", "r²SCAN single point (13 atoms, 384 k-points): 51 s on 4 vCPUs (Intel Xeon).", "Together these used 9.2 vCPU-minutes."]}}